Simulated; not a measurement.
{"what": "the Ti 2p XPS line, atom by atom", "series": ["the Ti 2p line in this stack, by the atom's bonds and depth, with typical atoms of the commonest and the most unlike bondings", "the Ti 2p line of Ti in each bonding at an interface, from that of the TiN electrode there, by the stack"], "stack": "amorphous Ta₂O₅ between TiN(001) electrodes with 5.2 more O per nm²", "model": "The clean cell has 282 atoms and an area of 116 Å², with sides of 10.8 and 10.8 Å. It repeats the electrode and the oxide with no vacuum, so it's a shorted capacitor with two interfaces, whose outer planes of metal are 21.3 Å apart. The electrode is 5 atomic planes of rock-salt TiN(001). It has r²SCAN's lattice. The oxide has 6 O atoms beyond its formula for each interface. So thin a glass lies partly in layers along the electrodes. The learned potential PET-MAD melted the oxide and cooled it over 19 ps to its bulk's density, with springs that kept the electrode whole and the layers from mixing. r²SCAN took the lowest of 3 such stacks, tried 28 local disturbances on it (none of the last round lowered it by over 0.06 eV), and relaxed its atoms and period. It is one model, and a real interface has many structures. A barrier comes from a straight line through the oxide's inner potentials, extended towards the metal, though in a glass they can bend. ", "method": "XPS binding energies by ΔSCF in VASP 6.6.1, with plane waves to 420 eV and PAW potentials, in the meta-GGA r²SCAN, the meta-GGA LAK and the GGA PBEsol, each self-consistent. A binding energy is the total energy with one core electron taken from one atom, less the ground state's, with the atoms held. The valence electrons relax about the hole. The hole is spherical and has no spin, and the other core electrons are frozen, so there are no multiplets, spin–orbit splittings, satellites or widths. The structures were relaxed beforehand in our DFT code's r²SCAN. The runs have the one k-point (¼, ¼, 0), 0.2 eV of Gaussian smearing and no spin. The electron goes to the Fermi level, so the cell stays neutral. The hole's periodic images are removed by this study's own model of a Gaussian charge between grounded plates, with the oxide's calculated optical permittivity. The metal's electrons screen the hole, partly on its own atom, whose gain is counted in the bands within about 1 eV of the Fermi level. Holes are made only in the metal and within about 5.5 Å of it, since in so small a cell a further one and its images can pull the oxide's conduction band down to the Fermi level. The PAW files are N, O, Ta_sv_GW and Ti_sv. Where mixing didn't settle, a run went on by direct minimisation, and any error from FEXCP is that first try's.", "known_errors": "Against measurements, this study's HSE06 values (r²SCAN's at metals) were off on average by 0.32 eV (28.4%) in 55 shifts of atoms at interfaces or defects (with the right sign in 50 of the 51 of 0.3 eV or more), 0.33 eV (12.1%) in 16 shifts between layers (with the right sign in 16 of the 16 of 0.3 eV or more) and 0.42 eV (42% of a typical shift of 1 eV) in 38 lines counted from another element's or from a metal's Fermi level. Our marks are 25% with nine right signs in ten for each of the first two groups, and 0.5 eV for the third. By those, the first misses. Without GeO₂'s values, whose miss led us to change Ge's PAW file, the first group was 0.29 eV (26.6%) off, and the first misses. 49 more measured values have no calculated one. A measured peak's assignment to a bonding is itself often inferred, and some were measured on another shell, as Ga's and Ge's 3d. As a test of the frozen core, HSE06's shifts between gas molecules were set against all-electron ΔSCF in PySCF: Ti 2p was, in one shift, 0.29 eV (7%) too large. The oxide's binding energies include this model's interface dipole, and are probably too high: against 18 measurements, such stacks' barriers for electrons in our DFT code's HSE06 were 0.8 eV off on average (25%) with oxidised interfaces and 1.3 eV (42%) with stoichiometric ones, mostly too low. In r²SCAN, in two stacks on Ru, a 4 × 4 mesh of k-points lowered the metal's line by 0.12 to 0.13 eV, which can be most of a metal atom's shift, and six of the oxide's by up to 0.06 eV (6% of a shift of 1 eV). In four stacks, twice the area moved eight of the oxide's lines by −0.07 to +0.12 eV. It raised most those whose hole draws part of an electron into the oxide, as happens where the barrier is low. ", "conventions": "A shift is positive where the binding energy is higher, and counts from a layer's mean line in the clean stack: Ti 2p from that of the electrode. A mean line is that of the layer's regular inner atoms, with their mean initial state and the mean screening of up to three of them. In the oxide they are those 3 to 5.5 Å from the metal, which screens them more than it would a thick film, and so unevenly that this zero is uncertain by a few tenths of an eV. A shift's initial-state part is that of the core's Kohn–Sham level in the ground state, and its final-state part is the rest, which comes from how the hole is screened. Each binding energy is calculated as a difference from the same line in a gas, and put on an absolute scale by the measured Ti 2p₃/₂ at 465.4 eV in TiCl₄ (as given in Kahk, Faraday Discuss., 236, 364, 2022). A shift uses no measured value. Bader charges are our DFT code's, in r²SCAN, without the hole. Atoms keep their numbers in the clean stack. A depth counts from the plane that divides two layers, which an interface's own atoms can lie on either side of.", "mean_lines": [{"line": "Ti 2p", "layer": "electrode", "inner_atoms": 13, "of_which_a_hole_counts_in_the_mean": 1, "shift_eV": "the zero", "Ti 2p₃/₂ binding energy from the Fermi level, eV": {"r²SCAN": 455.05, "LAK": 454.92, "PBEsol": 455.5}, "standard_deviation_of_their_initial_state_shifts_in_PBEsol_eV": 0.02}], "atoms_with_a_hole": [{"atom": "Ti129", "place": "in the electrode's outer plane at interface 1", "bonds_angstrom": {"O264": 1.799, "N122": 2.13, "N121": 2.133, "N127": 2.146, "N111": 2.16, "N99": 2.347}, "bader_charge": 2.08, "Ti 2p shift, eV": {"r²SCAN": 1.04, "LAK": 1.11, "PBEsol": 0.87}, "parts_of_PBEsol's_shift_eV": {"initial_state": 0.57, "final_state": 0.3}, "Ti 2p₃/₂ binding energy from the Fermi level, eV": {"r²SCAN": 456.09, "LAK": 456.03, "PBEsol": 456.37}}, {"atom": "Ti12", "place": "in the electrode's outer plane at interface 2", "bonds_angstrom": {"N30": 1.94, "N18": 2.095, "N2": 2.099, "N7": 2.1, "N8": 2.126}, "bader_charge": 1.92, "Ti 2p shift, eV": {"r²SCAN": 0.38, "LAK": 0.42, "PBEsol": 0.29}, "parts_of_PBEsol's_shift_eV": {"initial_state": 0.23, "final_state": 0.06}, "Ti 2p₃/₂ binding energy from the Fermi level, eV": {"r²SCAN": 455.43, "LAK": 455.34, "PBEsol": 455.79}}, {"atom": "Ti67", "place": "4.3 Å into the electrode from the electrode's outer plane at interface 2", "bonds_angstrom": {"N62": 2.108, "N63": 2.113, "N56": 2.114, "N75": 2.116, "N33": 2.131, "N85": 2.138}, "bader_charge": 1.82, "Ti 2p shift, eV": {"r²SCAN": -0.01, "LAK": 0.0, "PBEsol": -0.02}, "parts_of_PBEsol's_shift_eV": {"initial_state": -0.02, "final_state": 0.0}, "Ti 2p₃/₂ binding energy from the Fermi level, eV": {"r²SCAN": 455.04, "LAK": 454.92, "PBEsol": 455.48}}], "agreement_of_the_functionals_on_those_shifts": {"margin": 0.1, "all methods": {"on_each_atom's_sign": {"agree": 2, "disagree": 0, "too_close_to_tell": 1}, "on_each_pair's_order": {"agree": 3, "disagree": 0}}, "LAK against r²SCAN": {"on_each_atom's_sign": {"agree": 2, "disagree": 0, "too_close_to_tell": 1}, "on_each_pair's_order": {"agree": 3, "disagree": 0}, "mean_difference": 0.04, "mean_absolute_difference_as_percent_of_the_mean_size": 8.4, "mean_absolute_difference_in_changes_between_atoms_as_percent_of_their_mean_size": 5.7}, "PBEsol against r²SCAN": {"on_each_atom's_sign": {"agree": 2, "disagree": 0, "too_close_to_tell": 1}, "on_each_pair's_order": {"agree": 3, "disagree": 0}, "mean_difference": -0.09, "mean_absolute_difference_as_percent_of_the_mean_size": 18.9, "mean_absolute_difference_in_changes_between_atoms_as_percent_of_their_mean_size": 15.2}}, "PBEsol's initial-state shifts of all the Ti atoms, with no hole": [{"layer": "electrode", "bonded_to": "five N", "atoms": 1, "mean_eV": 0.23}, {"layer": "electrode", "bonded_to": "six N", "atoms": 39, "mean_eV": 0.08, "range_eV": [-0.02, 0.2]}, {"layer": "electrode", "bonded_to": "five N and one O", "atoms": 25, "mean_eV": 0.52, "range_eV": [0.33, 0.72]}], "median minutes for one hole on 32 CPUs, with each functional starting from the last one's orbitals": {"PBEsol": 18.2, "r²SCAN": 13.2, "LAK": 17.2}, "run_times": ["single points of the ground state in VASP, in PBEsol, then r²SCAN, then LAK (282 atoms): 2,340 s on 32 vCPUs (AMD EPYC).", "single points with a core hole in VASP, in PBEsol, then r²SCAN, then LAK, 3 runs (282 atoms): 2,106 to 3,851 s each on 32 vCPUs (AMD EPYC, Intel Xeon)."]}